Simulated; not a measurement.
{"formula": "LiNi2P2", "space_group": "I4/mmm", "property": "Bader charges", "method": {"name": "r²SCAN, with Bader's analysis of the density", "program": "our DFT code", "known_error": "In our tests on over 100 crystals, our DFT code's and VASP's mean charges of an element differed by 0.01 e in the median, and by about 0.3 e at most, in perchlorates, where our DFT code's match a calculation with all the electrons."}, "notes": ["A Bader charge is not an oxidation state: in a salt it's usually smaller, and in an alloy it also counts how the atoms share the space.", "Our own script averages the atoms' charges, and gives any maximum of the density on a bond between two like atoms of a non-metal or metalloid to those atoms.", "Electrons between the atoms, as in an electride, count as an atom's unless the density has a maximum there."], "values": {"mean_charges_e": {"Li": 0.89, "Ni": 0.08, "P": -0.52}, "mean_basin_volumes_Å3": {"Li": 3.6, "Ni": 12.2, "P": 17.9}}, "structure": {"cell": {"a": 3.733, "c": 9.143}, "sites": [["Li", "2a", 0, 0, 0], ["Ni", "4d", 0, 0.5, 0.25], ["P", "4e", 0, 0, 0.3817]], "relaxed_in": "r²SCAN", "starting_structure": "a measured one from the Crystallography Open Database"}, "ground_state": {"method": "r²SCAN", "program": "our DFT code", "energy_above_hull_meV_per_atom": 0, "magnetic_order": "none"}, "run_times": {"this_property": ["Our DFT code, r²SCAN single point with Bader charges (5 atoms, 1,600 k-points): 13 s on 4 vCPUs (AMD EPYC)."]}}